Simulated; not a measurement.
{"formula": "K4Mo2O6S2·3H2O", "space_group": "C2/c", "property": "electric field gradients and quadrupole couplings", "method": {"name": "r²SCAN", "program": "dft", "known_error": "In our tests on 74 crystals, 83 quadrupole couplings of various elements lay typically 10% from the measured ones, and within 25% four times in five, though small ones can be far off."}, "notes": ["The gradients are for atoms at rest. Vzz is the tensor's principal value of largest size. A coupling is the size of eQVzz/h, for the isotope's tabulated quadrupole moment Q (Stone, IAEA, INDC(NDS)-0833, 2021). A site's number counts its element's sites in the structure's order.", "Our tests had no ²H. Where water or a CH₃, NH₃ or NH₄ group turns, a measured coupling is an average, and can be far smaller.", "The remaining notes are on the crystal's structure and ground state.", "In a wide-gap oxide of Ti, V, Nb, Ta, Mo or W, the gap in r²SCAN is typically 0 to 15% below the measured edge of absorption, by our tests."], "caution": "Some of these results are doubtful; see the notes after them.", "structure": {"cell": {"a": 9.867, "b": 8.356, "c": 18.492, "beta": 99.34}, "sites": [["K", "8f", 0.0677, 0.1944, 0.0611], ["K", "8f", 0.2067, 0.0134, 0.7861], ["Mo", "8f", 0.0757, 0.3842, 0.8794], ["O", "4e", 0, 0.2097, 0.25], ["O", "8f", 0.0201, 0.4425, 0.1493], ["O", "8f", 0.1627, 0.4097, 0.9693], ["O", "8f", 0.1949, 0.1148, 0.4286], ["O", "8f", 0.1993, 0.3431, 0.8241], ["H", "8f", 0.0042, 0.2844, 0.2096], ["H", "8f", 0.2378, 0.304, 0.5789], ["H", "8f", 0.2455, 0.0446, 0.4659], ["S", "8f", 0.0647, 0.1728, 0.6235]], "relaxed_in": "r²SCAN", "starting_structure": "a calculated one from the Materials Project"}, "values": {"sites": {"K1": {"Vzz_1e21_V_per_m2": -1.59, "asymmetry": 0.24, "Vzz_axis": "at 12° to its shortest bond (to O)", "isotope": "39K", "quadrupole_coupling_size_MHz": 2.32, "highest_NQR_line_MHz": 1.17}, "K2": {"Vzz_1e21_V_per_m2": -1.22, "asymmetry": 0.75, "Vzz_axis": "at 28° to its shortest bond (to O)", "isotope": "39K", "quadrupole_coupling_size_MHz": 1.77, "highest_NQR_line_MHz": 0.966}, "Mo": {"Vzz_1e21_V_per_m2": -4.21, "asymmetry": 0.66, "isotope": "95Mo", "quadrupole_coupling_size_MHz": 2.24, "highest_NQR_line_MHz": 0.628}, "O1": {"Vzz_1e21_V_per_m2": -13.4, "asymmetry": 0.78, "isotope": "17O", "quadrupole_coupling_size_MHz": 8.31, "highest_NQR_line_MHz": 2.28}, "O2": {"Vzz_1e21_V_per_m2": -1.91, "asymmetry": 0.68, "isotope": "17O", "quadrupole_coupling_size_MHz": 1.18, "highest_NQR_line_MHz": 0.329}, "O3": {"Vzz_1e21_V_per_m2": -2.19, "asymmetry": 0.38, "isotope": "17O", "quadrupole_coupling_size_MHz": 1.36, "highest_NQR_line_MHz": 0.396}, "O4": {"Vzz_1e21_V_per_m2": -13.9, "asymmetry": 0.82, "isotope": "17O", "quadrupole_coupling_size_MHz": 8.58, "highest_NQR_line_MHz": 2.34}, "O5": {"Vzz_1e21_V_per_m2": -1.53, "asymmetry": 0.73, "isotope": "17O", "quadrupole_coupling_size_MHz": 0.949, "highest_NQR_line_MHz": 0.262}, "H1": {"Vzz_1e21_V_per_m2": 3.5, "asymmetry": 0.13, "isotope": "2H", "quadrupole_coupling_size_MHz": 0.242, "highest_NQR_line_MHz": 0.19}, "H2": {"Vzz_1e21_V_per_m2": 3.82, "asymmetry": 0.12, "isotope": "2H", "quadrupole_coupling_size_MHz": 0.264, "highest_NQR_line_MHz": 0.206}, "H3": {"Vzz_1e21_V_per_m2": 3.53, "asymmetry": 0.13, "isotope": "2H", "quadrupole_coupling_size_MHz": 0.244, "highest_NQR_line_MHz": 0.191}, "S": {"Vzz_1e21_V_per_m2": 4.24, "asymmetry": 0.21, "isotope": "33S", "quadrupole_coupling_size_MHz": 7.11, "highest_NQR_line_MHz": 3.58}}}, "ground_state": {"method": "r²SCAN", "program": "dft", "energy_above_hull_meV_per_atom": 0, "magnetic_order": "none"}, "notes_on_the_results": {"notes": ["Where the asymmetry is near 1, Vzz's sign and axis say little."]}, "run_times": {"this_property": ["r²SCAN single point with electric field gradients (46 atoms, 64 k-points): 21 s on 16 vCPUs (AMD EPYC)."]}}